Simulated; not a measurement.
{"formula": "Ce2NiB10", "space_group": "Pbam", "property": "surface energy and work function", "of": {"face": "(2 0 1)", "termination": "2 B, with B at 0.13 Å beneath it as cut"}, "method": {"name": "r²SCAN on a slab", "program": "dft", "known_error": "In our r²SCAN tests on four faces of Fe and Ni, work functions were 0.25 to 1.0 eV too low, and Fe's mean surface energy matched measurement; other magnets' are untested."}, "notes": ["The slab was started in the crystal's magnetic order, and no other was tried at the face.", "Its f electrons can settle in other orbitals than the crystal's, which isn't checked directly. In our tests that moved a metal's surface energy by about 0.1 J/m², and made an oxide's far too high.", "The surface stress is rough: in our test on one face of a metal, it went from 0.8 to 1.9 N/m with the mesh and the thickness.", "The moments are sizes, for each element's outermost atoms, however deep those lie. Each is within a sphere whose radius is about 0.4 of its atom's shortest bond, so a change in that bond at the face changes the value by that alone.", "The slab is bare and stoichiometric. A learned potential (PET-OMat) chose its cut and starting positions, from which r²SCAN relaxed it. A reconstruction may have been missed, and no other thickness was tried.", "The remaining notes are on the crystal's structure and ground state.", "r²SCAN leaves the 4f electron of trivalent Ce at the Fermi level, which can make an insulator a metal. A partly filled 4f shell has several states in r²SCAN, and a calculation can end in one that is up to 0.1 eV per atom above the lowest.", "r²SCAN can give a metal moments that are too large, or that the real one lacks, and can choose the wrong order."], "caution": "Some of these results are doubtful; see the notes after them.", "structure": {"cell": {"a": 5.604, "b": 11.15, "c": 4.168}, "sites": [["Ce", "4g", 0.1866, 0.3622, 0], ["Ni", "2b", 0, 0, 0.5], ["B", "4h", 0.031, 0.187, 0.5], ["B", "4h", 0.1266, 0.5407, 0.5], ["B", "4h", 0.1579, 0.6977, 0.5], ["B", "8i", 0.1993, 0.1135, 0.1996]], "relaxed_in": "r²SCAN", "starting_structure": "a measured one from the Crystallography Open Database", "slab": {"atoms": 130, "thickness_A": 11.6, "surface_cell": {"a": 10.04, "b": 11.15, "gamma": 90.0}}}, "values": {"surface_energy_J_per_m2": 1.76, "work_function_eV": 3.92, "tensile_surface_stress_averaged_over_directions_N_per_m": 1.4, "outer_atoms_move_out_from_slab_middle_A": {"B": -0.14}, "moment_within_spheres_of_topmost_atoms_μB": {"Ce": 0.75}, "their_moment_within_spheres_in_the_crystal_μB": {"Ce": 0.59}}, "ground_state": {"method": "r²SCAN", "program": "dft", "energy_above_hull_meV_per_atom": 0, "magnetic_order": "ferromagnetic"}, "notes_on_the_results": {"notes": ["Those differ slightly, which adds to the error of any difference between the runs, and can by itself fail a check.", "The crystal itself has a stress across the face that comes to 0.6 N/m, so the surface stress may be off by about as much.", "The cut breaks 35.7 Ce–B (2.87 to 3.00 Å), 14.3 B–B (1.75 to 1.78 Å), 7.1 Ni–B (2.10 to 2.14 Å), 5.4 Ce–Ce (3.72 to 3.76 Å) and 3.6 Ce–Ni (3.13 Å) bonds per nm², for the two new faces together."]}, "run_times": {"this_property": ["The learned potential PET-OMat, first guess at the structure, which DFT may not use (26 atoms): 8 s on 4 vCPUs (Intel Xeon).", "The learned potential PET-OMat, screening and relaxations of candidate slabs, 4 runs: from 84 s (at most 96 atoms, 1 face) to 5.5 min (at most 200 atoms, 8 faces) on 16 vCPUs (Intel Xeon), summing to 11 min.", "r²SCAN relaxation in a fixed cell (130 atoms, 16 k-points, spin-polarised, cell with vacuum, 5 steps): 7.6 min on 16 vCPUs (AMD EPYC).", "r²SCAN single point, 2 runs (spin-polarised): 3.5 min (26 atoms, 840 k-points) and 7.0 min (130 atoms, 30 k-points, cell with vacuum) on 16 vCPUs (AMD EPYC).", "r²SCAN relaxation in a fixed cell, stopped by an error (26 atoms, 63 k-points, spin-polarised, cell with vacuum): 5.1 min on 16 vCPUs (AMD EPYC).", "r²SCAN relaxation in a fixed cell, 3 runs (spin-polarised, cell with vacuum): from 13 min (26 atoms, 63 k-points, 6 steps) to 69 min (52 atoms, 36 k-points, 5 steps) on 32 vCPUs, summing to 2.4 h.", "r²SCAN single point, 2 runs (26 atoms, spin-polarised): 3.9 min (780 k-points) and 15 min (130 k-points, cell with vacuum) on 16 vCPUs (AMD EPYC).", "r²SCAN single point, 3 runs (spin-polarised): from 5.8 min (26 atoms, 780 k-points) to 66 min (52 atoms, 65 k-points, cell with vacuum) on 32 vCPUs, summing to 1.8 h.", "r²SCAN relaxation in a fixed cell, with its SCF unconverged, 2 runs (52 atoms, 36 k-points, spin-polarised, cell with vacuum): 15 to 18 min each on 16 vCPUs (AMD EPYC).", "r²SCAN single point, with its SCF unconverged, 2 runs (52 atoms, 65 k-points, spin-polarised, cell with vacuum): 24 to 28 min each on 16 vCPUs (AMD EPYC).", "Together these used 172 vCPU-hours.", "These runs were for 4 cuts of its faces together."]}}